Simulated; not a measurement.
{"formula": "Tl2Ba3UO9", "space_group": "P-3m1", "property": "band gap", "method": {"name": "HSE06, without phonons or spin–orbit coupling, but for the values that name the coupling", "program": "dft", "known_error": "In our three tests on gaps that end in an empty f level, HSE06 without spin–orbit coupling lay 0 to 1.1 eV above the measured optical gap."}, "notes": ["The change that spin–orbit coupling makes to the gap is from HSE06 made self-consistent with it."], "values": {"band_gap_eV": 2.3, "gap_type": "indirect", "valence_top_at": "Γ", "conduction_bottom_at": "A", "least_direct_gap_eV": 2.59, "least_direct_gap_at": "A", "band_gap_with_spin_orbit_eV": 2.17, "least_direct_gap_with_spin_orbit_eV": 2.53}, "structure": {"cell": {"a": 6.141, "c": 7.57}, "sites": [["Ba", "1a", 0, 0, 0], ["Ba", "2d", "1/3", "2/3", 0.292], ["Tl", "2d", "1/3", "2/3", 0.8305], ["U", "1b", 0, 0, 0.5], ["O", "3e", 0.5, 0, 0], ["O", "6i", 0.1576, 0.8424, 0.6604]], "relaxed_in": "r²SCAN", "starting_structure": "a guess, made by putting other elements into a known structure and scaling its cell"}, "ground_state": {"method": "r²SCAN", "program": "dft", "energy_above_hull_meV_per_atom": 26, "band_gap_eV": 1.54, "band_gap_with_spin_orbit_eV": 1.37, "magnetic_order": "none"}, "run_times": {"this_property": ["HSE06 single point with band energies (15 atoms, 36 k-points, bands at 3 k-points): 77 s on 16 vCPUs (Intel Xeon).", "HSE06 single point (15 atoms, 18 k-points): 31 s on 16 vCPUs (Intel Xeon).", "HSE06+SOC single point (15 atoms, 18 k-points): 2.9 min on 16 vCPUs (Intel Xeon).", "Together these used 75 vCPU-minutes."]}}